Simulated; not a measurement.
{"material": "Pm-3m NiAl(110) on P6/mmm CoSn(10-10)", "family": "joints between two conductors", "design": {"substrate": "CoSn", "film": "NiAl", "fit": 1}, "method": "One abrupt interface between two stoichiometric slabs in vacuum, at 0 K, with the film strained to the substrate. Indices are on the axes of each space group's standard setting. Each crystal was relaxed beforehand in r²SCAN+rVV10 in VASP. The learned potential PET-MAD ranked its faces and endings, and with D3 chose the arrangement, and but for magnetic metals and some other magnets set the film's thinning and inner displacements and each slab's far face, which DFT holds as they are. r²SCAN+rVV10 in our DFT code (PAW, 480 eV, dipole correction) relaxed up to 6 Å on each side of the interface, and the same atoms of each slab alone, for up to three pairs of endings. The values are those of the pair with the highest work of separation less the cost of its two cuts, which is the potential's less what the bare slabs gain in DFT.", "check_against_measurements": {"summary": "The works were compared with published values for 30 pairs. The 6 pairs of solid elements, whose values rest on estimated surface energies, were 0.27 J/m² off (root mean square), but the 24 of a metal on a carbide, nitride or boride, mostly measured as liquid drops and then raised by 28% (the median by which the solid metals' calculated surface energies exceed their liquids' measured surface tensions), were 1.3 J/m² too high on average, and their differences hardly beat predicting none (1.15 against 1.26 J/m²). The work functions of 41 faces, nearly all of elements, were 0.31 eV off, and 0.11 eV too low on average. Works between other compounds, and the distance, are unchecked. About a fifth of the library was added after this comparison: most of its magnets, ordered alloys and semimetals, every crystal of over 24 atoms, and those with Pr, Nd or a noble gas.", "properties": {"work of separation": {"bar": "missed, with an error in a change of 1.18 J/m², against a bar of 0.45 and 1.44 for predicting no change", "least_change_taken_as_resolved": "1.45 J/m²"}, "contact potential": {"bar": "missed, with an error in a change of 0.41 eV, against a bar of 0.30 and 0.82 for predicting no change", "least_change_taken_as_resolved": "0.45 eV"}}}, "warnings": ["CoSn is taken to have no magnetic order, and so has no spin here, whether or not r²SCAN would give it a moment.", "Nothing tests how far the two crystals would react in time, or whether this interface could be grown. Other faces, endings or oxygen contents can give very different values."], "substrate": {"formula": "CoSn", "space_group": "P6/mmm", "lattice_lengths_A": [5.231, 5.231, 4.174], "face": "(10-10)", "cells_in_the_ending": 1, "outer_planes_before_relaxing": "CoSn, Sn at 1.5 Å, Co₂ at 2.3 Å", "on_the_relaxed_bare_face": "each element's outermost atom lies at a depth of 0.0 Å for Co and 0.0 Å for Sn", "bare_work_function_eV": 4.38}, "film": {"formula": "NiAl", "space_group": "Pm-3m", "lattice_lengths_A": [2.857, 2.857, 2.857], "face": "(110)", "cells_in_the_ending": 1, "outer_planes_before_relaxing": "NiAl, NiAl at 2.0 Å", "on_the_relaxed_bare_face": "each element's outermost atom lies at a depth of 0.0 Å for Al and 0.3 Å for Ni", "note": "The lattice lengths are the unstrained crystal's, and the bare levels the strained film's.", "bare_work_function_eV": 4.83}, "fit": "8 cells of NiAl(110) on 4 of CoSn(10-10), with [2-21] along [0001], in 87.3 Å² and 168 atoms; the film is strained by −0.6% and −4.9% in the plane and +1.2% along its normal", "values": {"work_of_separation_J_per_m2": 2.58, "shortest_distance_across_A": 2.28, "contact_potential_eV": 0.44}, "standard_errors": {}, "definitions": {"work_of_separation_J_per_m2": "The energy to part the interface into two relaxed slabs, with the film still strained.", "shortest_distance_across_A": "The shortest distance between an atom of the substrate and one of the film.", "contact_potential_eV": "The film's work function less the substrate's, on the bare faces that join."}, "search": ["the learned potential PET-MAD, with D3's dispersion, relaxed 32 placings of 2 pairs of endings, and has a work of separation of 2.79 J/m² for this one", "CoSn ends, before relaxing and in one cell of its face, in CoSn, Sn at 1.5 Å, Co₂ at 2.3 Å", "NiAl ends, before relaxing and in one cell of its face, in NiAl, NiAl at 2.0 Å"], "other_endings": ["in the same DFT with CoSn ending in Sn, Co₂ at 0.8 Å, Sn at 1.5 Å, which ranks 0.67 J/m² behind: contact potential +0.50 eV and work of separation 1.89 J/m², with a bare work function of 4.32 eV for CoSn and Al–Co nearest across (its joined cell's furthest atom, of Ni, moved 0.72 Å)"], "bonding": "shortest distance across 2.28 Å (Al–Co, the film's atom first); contacts within 1.17 times their covalent radii and 0.7 Å of both atoms' shortest: Al–Co 9.2 per nm² at 2.28–2.84 Å, Ni–Co 8.0 per nm² at 2.31–2.77 Å, Ni–Sn 6.9 per nm² at 2.54–2.91 Å, Al–Sn 6.9 per nm² at 2.69–3.03 Å", "structure": {"cell_A": [[-8.349, 0.0, 0.0], [-4.174, -10.462, 0.0], [0.0, 0.0, 38.4]], "symbols": "Sn Co Co Sn Co Sn Sn Co Co Sn Co Sn Sn Co Co Sn Co Sn Sn Co Co Sn Co Sn Sn Co Co Sn Co Sn Sn Co Co Sn Co Sn Sn Co Co Sn Co Sn Sn Co Co Sn Co Sn Sn Co Co Sn Co Sn Sn Co Co Sn Co Sn Sn Co Co Sn Co Sn Sn Co Co Sn Co Sn Ni Al Ni Al Ni Al Ni Al Ni Al Ni Al Ni Al Ni Al Ni Al Ni Al Ni Al Ni Al Ni Al Ni Al Ni Al Ni Al Ni Al Ni Al Ni Al Ni Al Ni Al Ni Al Ni Al Ni Al Ni Al Ni Al Ni Al Ni Al Ni Al Ni Al Ni Al Ni Al Ni Al Ni Al Ni Al Ni Al Ni Al Ni Al Ni Al Ni Al Ni Al Ni Al Ni Al Ni Al Ni Al Ni Al Ni Al Ni Al", "substrate_atoms": 72, "positions_from_the_learned_potential_A": [[-6.26, -5.23, 6.98], [-8.35, -4.0, 7.91], [-8.35, -1.23, 7.91], [-6.26, -2.62, 8.41], [-8.35, -2.61, 10.02], [-12.52, -10.46, 10.1], [-6.26, -2.61, 11.52], [-8.35, -1.31, 12.31], [-8.35, -3.92, 12.31], [-6.26, -0.0, 13.06], [-12.51, -10.44, 14.56], [-8.34, -2.62, 14.56], [-6.29, -5.26, 16.09], [-8.35, -3.89, 16.85], [-8.34, -1.32, 16.78], [-6.26, -2.59, 17.68], [-8.3, -2.4, 19.18], [-8.6, -5.27, 18.96], [-2.09, -5.23, 6.98], [-4.18, -4.0, 7.91], [-4.18, -1.23, 7.91], [-2.09, -2.62, 8.41], [-4.18, -2.61, 10.02], [-8.34, -10.46, 10.1], [-2.09, -2.61, 11.52], [-4.17, -1.31, 12.31], [-4.17, -3.92, 12.31], [-2.09, -0.0, 13.06], [-4.16, -0.0, 14.56], [-4.17, -2.62, 14.53], [-2.1, -5.25, 16.1], [-4.19, -3.9, 16.76], [-4.13, -1.36, 16.76], [-2.06, -2.63, 17.71], [-4.17, -2.7, 19.1], [-4.53, -5.18, 18.9], [-2.09, -0.0, 6.98], [-8.35, -9.23, 7.91], [-8.35, -6.46, 7.91], [-6.26, -7.85, 8.41], [-8.35, -7.84, 10.02], [-8.34, -5.23, 10.1], [-6.26, -7.85, 11.52], [-8.35, -6.54, 12.31], [-8.35, -9.15, 12.31], [-6.26, -5.23, 13.06], [-8.36, -5.24, 14.59], [-8.33, -7.86, 14.57], [-6.24, -10.44, 16.07], [-8.31, -9.16, 16.8], [-8.36, -6.61, 16.86], [-6.28, -7.85, 17.89], [-8.45, -8.22, 19.18], [-3.8, -0.18, 18.93], [-6.26, -0.0, 6.98], [-4.18, -9.23, 7.91], [-4.18, -6.46, 7.91], [-10.44, -7.85, 8.41], [-4.18, -7.84, 10.02], [-4.17, -5.23, 10.1], [-10.44, -7.85, 11.52], [-4.17, -6.54, 12.31], [-4.17, -9.15, 12.31], [-10.44, -5.23, 13.06], [-4.18, -5.23, 14.56], [-4.18, -7.84, 14.55], [-10.41, -10.45, 16.08], [-4.18, -9.08, 16.79], [-4.21, -6.56, 16.79], [-10.43, -7.85, 17.74], [-4.1, -7.67, 19.17], [-12.31, -10.34, 18.89], [-6.58, -3.44, 31.23], [-5.28, -5.4, 31.42], [-4.75, -4.1, 29.25], [-7.1, -4.75, 29.29], [-6.58, -3.44, 27.25], [-5.28, -5.4, 27.24], [-4.75, -4.09, 25.2], [-7.08, -4.74, 25.22], [-6.55, -3.42, 23.19], [-5.26, -5.42, 23.14], [-4.71, -4.08, 21.21], [-7.03, -4.68, 21.18], [-7.62, -6.06, 31.23], [-6.32, -8.02, 31.42], [-5.8, -6.71, 29.25], [-8.15, -7.36, 29.29], [-7.62, -6.06, 27.25], [-6.32, -8.02, 27.24], [-5.79, -6.71, 25.18], [-8.14, -7.36, 25.22], [-7.6, -6.05, 23.2], [-6.31, -8.02, 23.13], [-5.77, -6.69, 21.02], [-8.14, -7.29, 21.24], [-2.93, -4.75, 31.23], [-9.97, -6.71, 31.42], [-9.45, -5.4, 29.25], [-3.45, -6.06, 29.29], [-2.93, -4.75, 27.25], [-9.97, -6.71, 27.24], [-9.45, -5.41, 25.25], [-3.45, -6.05, 25.21], [-2.91, -4.72, 23.13], [-9.98, -6.71, 23.2], [-9.43, -5.29, 21.31], [-3.38, -6.1, 21.16], [-8.67, -8.67, 31.23], [-3.19, -0.17, 31.42], [-6.84, -9.33, 29.25], [-9.19, -9.98, 29.29], [-8.67, -8.67, 27.25], [-3.19, -0.17, 27.24], [-6.84, -9.33, 25.19], [-9.19, -9.99, 25.21], [-8.68, -8.66, 23.23], [-3.2, -0.16, 23.15], [-6.87, -9.34, 21.08], [-9.27, -9.92, 21.17], [-3.97, -7.36, 31.23], [-11.02, -9.32, 31.42], [-10.49, -8.02, 29.25], [-4.49, -8.67, 29.29], [-3.97, -7.37, 27.25], [-11.01, -9.33, 27.24], [-10.5, -8.02, 25.21], [-4.5, -8.68, 25.21], [-3.95, -7.37, 23.23], [-11.02, -9.33, 23.17], [-10.48, -8.0, 21.09], [-4.49, -8.7, 21.21], [-5.54, -0.83, 31.23], [-4.23, -2.79, 31.42], [-3.71, -1.48, 29.25], [-6.06, -2.13, 29.29], [-5.54, -0.83, 27.25], [-4.23, -2.79, 27.24], [-3.7, -1.48, 25.2], [-6.05, -2.13, 25.22], [-5.56, -0.85, 23.13], [-4.23, -2.78, 23.18], [-3.76, -1.46, 21.22], [-6.08, -2.17, 20.71], [-5.02, -9.98, 31.23], [-7.88, -1.48, 31.42], [-7.36, -0.17, 29.25], [-1.36, -0.83, 29.29], [-5.01, -9.98, 27.25], [-7.88, -1.48, 27.24], [-7.36, -0.17, 25.23], [-1.37, -0.83, 25.21], [-5.04, -10.0, 23.14], [-7.89, -1.48, 23.27], [-7.39, -0.29, 21.26], [-1.41, -0.9, 21.05], [-1.88, -2.13, 31.23], [-8.93, -4.09, 31.42], [-8.41, -2.79, 29.25], [-2.41, -3.44, 29.29], [-1.88, -2.13, 27.25], [-8.93, -4.1, 27.24], [-8.4, -2.78, 25.27], [-2.41, -3.44, 25.22], [-1.91, -2.15, 23.16], [-8.92, -4.1, 23.3], [-8.41, -2.82, 21.44], [-2.38, -3.39, 20.77]], "relaxed_positions_A": [[-6.26, -5.23, 6.98], [-8.35, -4.0, 7.91], [-8.35, -1.23, 7.91], [-6.26, -2.62, 8.41], [-8.35, -2.61, 10.02], [-12.52, -10.46, 10.1], [-6.26, -2.61, 11.52], [-8.35, -1.31, 12.31], [-8.35, -3.92, 12.31], [-6.26, 0.0, 13.06], [-12.51, -10.45, 14.57], [-8.35, -2.62, 14.55], [-6.29, -5.26, 16.08], [-8.35, -3.9, 16.83], [-8.35, -1.34, 16.78], [-6.28, -2.59, 17.68], [-8.34, -2.46, 19.19], [-8.52, -5.32, 18.93], [-2.09, -5.23, 6.98], [-4.18, -4.0, 7.91], [-4.18, -1.23, 7.91], [-2.09, -2.62, 8.41], [-4.18, -2.61, 10.02], [-8.34, -10.46, 10.1], [-2.09, -2.61, 11.52], [-4.17, -1.31, 12.31], [-4.17, -3.92, 12.31], [-2.09, 0.0, 13.06], [-4.17, -0.01, 14.56], [-4.17, -2.62, 14.52], [-2.1, -5.25, 16.1], [-4.21, -3.89, 16.75], [-4.14, -1.37, 16.75], [-2.07, -2.66, 17.69], [-4.18, -2.69, 19.09], [-4.5, -5.18, 18.88], [-2.09, -0.0, 6.98], [-8.35, -9.23, 7.91], [-8.35, -6.46, 7.91], [-6.26, -7.85, 8.41], [-8.35, -7.84, 10.02], [-8.34, -5.23, 10.1], [-6.26, -7.85, 11.52], [-8.35, -6.54, 12.31], [-8.35, -9.15, 12.31], [-6.26, -5.23, 13.06], [-8.36, -5.25, 14.59], [-8.34, -7.86, 14.55], [-6.25, -10.45, 16.07], [-8.32, -9.14, 16.79], [-8.36, -6.62, 16.82], [-6.28, -7.85, 17.89], [-8.48, -8.19, 19.19], [-3.82, -0.17, 18.9], [-6.26, -0.0, 6.98], [-4.18, -9.23, 7.91], [-4.18, -6.46, 7.91], [-10.44, -7.85, 8.41], [-4.18, -7.84, 10.02], [-4.17, -5.23, 10.1], [-10.44, -7.85, 11.52], [-4.17, -6.54, 12.31], [-4.17, -9.15, 12.31], [-10.44, -5.23, 13.06], [-4.18, -5.24, 14.56], [-4.18, -7.84, 14.53], [-10.42, -10.46, 16.09], [-4.18, -9.08, 16.78], [-4.21, -6.58, 16.78], [-10.45, -7.86, 17.72], [-4.09, -7.66, 19.19], [-12.41, -10.35, 18.89], [-6.57, -3.43, 31.31], [-5.27, -5.39, 31.5], [-4.75, -4.08, 29.32], [-7.09, -4.74, 29.37], [-6.57, -3.43, 27.33], [-5.27, -5.39, 27.32], [-4.76, -4.08, 25.25], [-7.08, -4.74, 25.27], [-6.54, -3.41, 23.21], [-5.24, -5.4, 23.16], [-4.67, -4.05, 21.22], [-7.0, -4.67, 21.19], [-7.62, -6.04, 31.31], [-6.31, -8.0, 31.5], [-5.79, -6.7, 29.32], [-8.14, -7.35, 29.37], [-7.62, -6.05, 27.33], [-6.31, -8.01, 27.32], [-5.79, -6.7, 25.23], [-8.13, -7.35, 25.26], [-7.59, -6.02, 23.2], [-6.31, -8.01, 23.15], [-5.77, -6.7, 21.01], [-8.13, -7.28, 21.25], [-2.92, -4.74, 31.31], [-9.96, -6.7, 31.5], [-9.44, -5.39, 29.32], [-3.44, -6.05, 29.37], [-2.92, -4.74, 27.33], [-9.96, -6.7, 27.32], [-9.46, -5.4, 25.31], [-3.44, -6.04, 25.25], [-2.9, -4.71, 23.14], [-9.96, -6.7, 23.23], [-9.41, -5.27, 21.31], [-3.38, -6.09, 21.16], [-8.66, -8.66, 31.31], [-3.18, -0.16, 31.5], [-6.83, -9.32, 29.32], [-9.18, -9.97, 29.37], [-8.66, -8.66, 27.33], [-3.18, -0.16, 27.32], [-6.83, -9.32, 25.23], [-9.18, -9.98, 25.24], [-8.68, -8.66, 23.22], [-3.2, -0.15, 23.16], [-6.85, -9.31, 21.05], [-9.26, -9.91, 21.17], [-3.96, -7.35, 31.31], [-11.01, -9.31, 31.5], [-10.49, -8.01, 29.32], [-4.49, -8.66, 29.37], [-3.96, -7.35, 27.33], [-11.01, -9.32, 27.32], [-10.49, -8.01, 25.29], [-4.5, -8.67, 25.25], [-3.94, -7.36, 23.23], [-11.02, -9.32, 23.2], [-10.47, -7.98, 21.11], [-4.48, -8.7, 21.22], [-5.53, -0.81, 31.31], [-4.22, -2.77, 31.5], [-3.7, -1.47, 29.32], [-6.05, -2.12, 29.37], [-5.53, -0.82, 27.33], [-4.22, -2.78, 27.32], [-3.69, -1.46, 25.26], [-6.04, -2.12, 25.27], [-5.56, -0.84, 23.15], [-4.23, -2.77, 23.21], [-3.79, -1.47, 21.23], [-6.08, -2.17, 20.67], [-5.01, -9.97, 31.31], [-7.88, -1.47, 31.5], [-7.36, -0.16, 29.32], [-1.36, -0.81, 29.37], [-5.01, -9.97, 27.33], [-7.88, -1.47, 27.32], [-7.34, -0.15, 25.29], [-1.36, -0.81, 25.25], [-5.04, -10.01, 23.14], [-7.89, -1.47, 23.32], [-7.4, -0.3, 21.28], [-1.42, -0.9, 21.08], [-1.88, -2.12, 31.31], [-8.92, -4.08, 31.5], [-8.4, -2.78, 29.32], [-2.4, -3.43, 29.37], [-1.88, -2.12, 27.33], [-8.92, -4.08, 27.32], [-8.4, -2.77, 25.35], [-2.41, -3.43, 25.26], [-1.91, -2.14, 23.18], [-8.92, -4.09, 23.34], [-8.4, -2.81, 21.48], [-2.36, -3.37, 20.72]], "largest_force_eV_per_A": 0.017}, "run_times": ["structure search with the learned potential PET-MAD and D3 (168 atoms): 264 s on 16 vCPUs (AMD EPYC).", "r²SCAN+rVV10 relaxation of a slab in our DFT code, 5 runs (72 to 168 atoms): 39 to 474 s each on 16 vCPUs (AMD EPYC, Intel Xeon).", "r²SCAN+rVV10 single point of a slab in our DFT code, 5 runs (72 to 168 atoms): 78 to 748 s each on 16 vCPUs (AMD EPYC)."]}